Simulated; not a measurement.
{"formula": "K4Pa3USe8", "space_group": "R-3m", "property": "Bader charges", "method": {"name": "r²SCAN+rVV10, with Bader's analysis of the density", "program": "our DFT code", "known_error": "In our tests on over 100 crystals, our DFT code's and VASP's mean charges of an element differed by 0.01 e in the median, and by about 0.3 e at most, in perchlorates, where our DFT code's match a calculation with all the electrons."}, "notes": ["A Bader charge is not an oxidation state: in a salt it's usually smaller, and in an alloy it also counts how the atoms share the space.", "Our own script averages the atoms' charges, and gives any maximum of the density on a bond between two like atoms of a non-metal or metalloid to those atoms.", "Electrons between the atoms, as in an electride, count as an atom's unless the density has a maximum there.", "The values leave out spin–orbit coupling.", "The remaining notes are on the crystal's structure and ground state.", "Few compounds of Pa have been made, so a missing competing phase is likelier than usual.", "A partly filled 5f shell has several states in r²SCAN, and a calculation can end in one that is up to 0.1 eV per atom above the lowest, with another gap and another ranking of the magnetic orders.", "The ground state's moments on protactinium and uranium are the spins alone, without the orbital moments that spin–orbit coupling brings. The real moments on protactinium and uranium, and their order, may be quite different, or they may vanish.", "r²SCAN puts the filled 5f levels of protactinium and uranium too high and the empty ones too low, which can close a gap.", "r²SCAN+rVV10 can give a metal moments that are too large, or that the real one lacks, and can choose the wrong order."], "caution": "The crystal's structure or ground state is in some doubt; see the notes after the results.", "values": {"mean_charges_e": {"K": 0.79, "Pa": 1.87, "U": 1.76, "Se": -1.32}, "mean_basin_volumes_Å3": {"K": 21.0, "Pa": 22.9, "U": 22.7, "Se": 36.3}}, "structure": {"cell": {"a": 8.33, "c": 23.249}, "sites": [["K", "3a", 0, 0, 0], ["K", "9e", 0.5, 0, 0], ["Pa", "9d", 0.5, 0, 0.5], ["U", "3b", 0, 0, 0.5], ["Se", "6c", 0, 0, 0.2392], ["Se", "18h", 0.1657, 0.8343, 0.0945]], "relaxed_in": "r²SCAN+rVV10", "starting_structure": "a calculated one from the Alexandria database"}, "ground_state": {"method": "r²SCAN+rVV10", "program": "our DFT code", "energy_above_hull_meV_per_atom": 19, "magnetic_order": "antiferromagnetic"}, "notes_on_the_results": {"notes": ["The remaining notes are on the crystal's structure and ground state.", "Spin–orbit coupling takes the ground state's density of states at the Fermi level from 0.37 to 0.54 per eV per atom. So large a change may come from a sharp peak, and is then unreliable."]}, "run_times": {"this_property": ["Our DFT code, r²SCAN+rVV10 single point with Bader charges (32 atoms, 256 k-points, spin-polarised): 17 min on 16 vCPUs (Intel Xeon)."]}}